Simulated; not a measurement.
{"formula": "In2TeS5", "space_group": "P1", "property": "relaxed structure and formation energy", "method": {"name": "r²SCAN+rVV10", "program": "dft", "known_error": "On compounds with a large volume per atom in our tests, it missed measured formation enthalpies by 0.06 eV per atom and volumes by 1.7% on average. Its competing phases and elements may have used any of our builds. Put on one zero, their energies agreed within 0.13 meV per atom in nine of ten, but about one magnetic run in fifty ended in another state."}, "notes": ["The values with spin–orbit coupling rest on a further run, with no atom moved. All the others leave it out.", "The hull is built from a list of measured and predicted phases of these elements, in the same method. Most of those were relaxed by a learned potential and then loosely by DFT, which in a few left the potential's cell as it was.", "A label such as In1 counts that element's sites, in the structure's order.", "The formation energy is relative to fcc In, trigonal Te and orthorhombic S₈.", "Our list of phases has no other structure of this formula, so none was compared.", "The gap in r²SCAN+rVV10 is typically 20 to 30% too narrow, by our tests."], "structure": {"cell": {"a": 6.708, "b": 6.809, "c": 6.78, "alpha": 112.81, "beta": 98.18, "gamma": 120.93}, "sites": [["In", "1a", 0, 0, 0], ["In", "1a", 0.2799, 0.6276, 0.8817], ["Te", "1a", 0.0025, 0.5732, 0.2922], ["S", "1a", 0.2342, 0.4301, 0.4095], ["S", "1a", 0.239, 0.9212, 0.7754], ["S", "1a", 0.3258, 0.9517, 0.2963], ["S", "1a", 0.6328, 0.6148, 0.9713], ["S", "1a", 0.8805, 0.2384, 0.8499]], "relaxed_in": "r²SCAN+rVV10", "before_relaxation": {"source": "a calculated one from the Alexandria database", "space_group": "P1", "cell": {"a": 6.771, "b": 6.924, "c": 6.939, "alpha": 114.17, "beta": 95.12, "gamma": 118.58}, "sites": [["In", "1a", 0, 0, 0], ["In", "1a", 0.3151, 0.6458, 0.9238], ["Te", "1a", 0.0357, 0.5854, 0.3305], ["S", "1a", 0.2114, 0.3805, 0.4065], ["S", "1a", 0.2605, 0.9128, 0.7931], ["S", "1a", 0.3464, 0.9405, 0.3262], ["S", "1a", 0.6532, 0.6067, 0.9435], ["S", "1a", 0.9237, 0.2787, 0.8927]]}}, "values": {"formation_energy_eV_per_atom": -0.369, "energy_above_hull_meV_per_atom": 114, "cohesive_energy_eV_per_atom": 3.27, "band_gap_eV": 2.0, "gap_is_direct": false, "least_direct_gap_eV": 2.11, "density_g_per_cm3": 3.89, "volume_Å3_per_atom": 27.61, "magnetic_order": "none", "formation_energy_with_spin_orbit_eV_per_atom": -0.364, "band_gap_with_spin_orbit_eV": 1.94, "least_direct_gap_with_spin_orbit_eV": 2.06, "dimensions_of_bonding": 3, "is_polar": true, "nearest_neighbours_Å": {"Te–S": 2.35, "In–S": 2.41}, "neighbours": {"In1": "5 S (4 at 2.41 to 2.59 and 1 at 2.99 Å)", "In2": "5 S at 2.41 to 2.85 Å", "Te": "4 S at 2.35 to 2.74 Å", "S1 and S3": "1 Te at 2.35 to 2.41 Å and 2 In at 2.55 to 2.99 Å", "S2 and S5": "2 In at 2.47 to 2.59 Å and 1 Te at 2.63 to 2.74 Å", "S4": "2 In at 2.41 Å (108° apart)"}, "shortest_distances_of_other_pairs_Å": {"In–In": 3.79}, "lowest_mixture_of_other_formulas": [{"formula": "In2S3", "space_group": "I4_1/amd", "share_of_atoms": 0.625, "formation_energy_eV_per_atom": -0.772, "structure_is_from": "the Materials Project"}, {"formula": "S", "share_of_atoms": 0.25}, {"formula": "Te", "share_of_atoms": 0.125}], "energy_above_that_mixture_meV_per_atom": 114}, "notes_on_the_results": {"notes": ["DFT reaches this structure both by itself and after a learned potential has taken the relaxation's first steps. No distortion of lower symmetry was looked for, except any that an order of spins or orbitals brings, so the crystal may be unstable against one.", "Through its 5 S, In1 shares edges with 1 In and 1 Te, and corners with 3 In (In–S–In 108 to 144°) and 2 Te. Through its 5 S, In2 shares edges with 1 In and 2 Te, and corners with 3 In (In–S–In 108 to 144°). Through its 4 S, Te shares edges with 3 In, and corners with 2 In.", "No moments survive from a start with parallel spins.", "The band gap is indirect, from a point near k = (0.17, −0.21, 0.28) to the zone-boundary point k = (0.5, 0, 0). The least direct gap lies at the zone-boundary point k = (0.5, 0, 0). Here k is in the reciprocal axes of the conventional cell."]}, "run_times": {"relaxation_and_ground_state": ["The learned potential PET-MAD, first guess at the structure, which DFT may not use (8 atoms): 14 s on 4 vCPUs (Intel Xeon).", "r²SCAN+rVV10 single point, 3 runs (8 atoms): from 7 s (3×3×3 k-mesh) to 20 s (48 k-points, spin-polarised) on 4 vCPUs (AMD EPYC), summing to 44 s.", "r²SCAN+rVV10 single point (8 atoms, 210 k-points): 11 s on 16 vCPUs (AMD EPYC).", "r²SCAN+rVV10 relaxation, 2 runs (8 atoms, 10 steps): 11 s (3×3×3 k-mesh) and 13 s (48 k-points) on 16 vCPUs (AMD EPYC).", "r²SCAN+rVV10 relaxation (8 atoms, 3×3×3 k-mesh, 2 steps): 9 s on 4 vCPUs (AMD EPYC).", "r²SCAN+rVV10 single point with band energies (8 atoms, 48 k-points, bands at 162 k-points): 13 s on 16 vCPUs (AMD EPYC).", "r²SCAN+rVV10 single point with band energies (8 atoms, 48 k-points, bands at 45 k-points): 15 s on 4 vCPUs (AMD EPYC).", "r²SCAN+rVV10+SOC single point with band energies (8 atoms, 3×3×3 k-mesh, bands at 14 k-points): 10 s on 16 vCPUs (AMD EPYC).", "Together these used 21 vCPU-minutes."]}}